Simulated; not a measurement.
{"formula": "Sr2IrZn2", "space_group": "C2/m", "property": "Bader charges", "method": {"name": "r²SCAN, with Bader's analysis of the density", "program": "our DFT code", "known_error": "In our tests on over 100 crystals, our DFT code's and VASP's mean charges of an element differed by 0.01 e in the median, and by about 0.3 e at most, in perchlorates, where our DFT code's match a calculation with all the electrons."}, "notes": ["Sites are numbered by element in the order of the structure's list, and are given only where an element's atoms differ by 0.05 e or more.", "A Bader charge is not an oxidation state: in a salt it's usually smaller, and in an alloy it also counts how the atoms share the space.", "Our own script averages the atoms' charges, and gives any maximum of the density on a bond between two like atoms of a non-metal or metalloid to those atoms.", "Electrons between the atoms, as in an electride, count as an atom's unless the density has a maximum there.", "The values leave out spin–orbit coupling."], "values": {"mean_charges_e": {"Sr": 1.29, "Ir": -1.68, "Zn": -0.45}, "charges_of_unlike_sites_e": {"Sr1": 1.32, "Sr2": 1.26, "Zn1": -0.09, "Zn2": -0.81}, "mean_basin_volumes_Å3": {"Sr": 21.6, "Ir": 31.8, "Zn": 26.2}}, "structure": {"cell": {"a": 11.338, "b": 4.34, "c": 11.38, "beta": 114.43}, "sites": [["Sr", "4i", 0.0018, 0, 0.1605], ["Sr", "4i", 0.2012, 0, 0.628], ["Ir", "4i", 0.3019, 0, 0.1726], ["Zn", "4i", 0.3021, 0, 0.9444], ["Zn", "4i", 0.4999, 0, 0.6173]], "relaxed_in": "r²SCAN", "starting_structure": "a calculated one from the Alexandria database"}, "ground_state": {"method": "r²SCAN", "program": "our DFT code", "energy_above_hull_meV_per_atom": 6, "magnetic_order": "none"}, "run_times": {"this_property": ["Our DFT code, r²SCAN single point with Bader charges (10 atoms, 400 k-points): 19 s on 16 vCPUs (AMD EPYC)."]}}